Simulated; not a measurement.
{"material": "amorphous Al₁O₁.₂₉N₀.₁₄ on monolayer MoTe₂", "family": "amorphous insulators on monolayer channels", "design": {"channel": "MoTe2", "host": "Al", "guest": null, "share": 0.5, "nitrogen": 0.1}, "what": "one periodic stack of amorphous Al₁O₁.₂₉N₀.₁₄ and monolayer MoTe₂, with two interfaces", "formula": "Al71Mo12H8N11O94Te24", "method": "A stack is periodic, with one perfect trigonal prismatic sheet of 12 formula units between the two faces of a film of the insulator. The film was melted and quenched alone by the learned potential PET-MAD, with every mass set to 25 u, and four hydrogens on each face, which extra anions balance (two H₂O in an oxide). Restraints kept it within 21 Å, the anions apart, and each hydrogen on an anion near its face. That potential, with D3's dispersion, laid the sheet on the film and set the stack's height. Then r²SCAN+rVV10 relaxed its atoms for up to about eight steps at Γ, and r²SCAN at one other k-point lined up the sheet and the film's middle by the potentials at their atoms. The insulator's edges are medians over 6 cells of the glass alone, which PET-MAD quenched and r²SCAN relaxed. They are from PBE0 with 1/ε∞ of exact exchange, in one snapshot of PET-MAD's zero-point and 300 K vibrations. The sheet is cut from the 2H crystal, as r²SCAN+rVV10 relaxes that. Its edges are the free sheet's in HSE06, each moved as spin–orbit coupling moves r²SCAN's. The code is our DFT code, but for the crystal, the spin–orbit shifts and the glass's ε∞, which are VASP's.", "check_against_measurements": {"summary": "This method failed its check, against 20 barriers for holes by photoemission on MoS₂ and WS₂ of one or more layers. A change of insulator was 1.31 eV off (root mean square), where 0.5 was allowed and predicting no change gives 1.28. The values were 1.0 eV off, and the worst, one each of TiO₂ and ZnO, 2.5 eV. Three changes of channel on silica were 0.95 eV off, against 0.57. Six conduction edges by internal photoemission were from 0.4 eV too low to 1.4 eV too high. These figures are from before hydrogen was tethered to the anions in the melt. The channel's gap, which the barrier for electrons subtracts, is unchecked, as are the density, the permittivity and the bonds.", "properties": {}}, "caveats": ["The barriers rest on the dipoles of the film's faces, which the potential and the assumed amount of hydrogen set, and the standard errors leave that out. The potential feels no long-range field, and nothing keeps a film unpolarised. So a stack's barriers are for the film's middle, between faces whose own can differ by 2 eV. An insulator that is grown on a sheet may meet it quite differently, and its screening of the sheet's gap isn't included.", "A stack has a gap if r²SCAN gives it over 0.3 eV at its one k-point. The others are averaged in, and the mean is unsound if they are the majority.", "By our own rule, a cell is partly crystallised if its cations' strongest Bragg peak is over half a perfect crystal's. Glassy ones have 0.15 to 0.4 of it, and some lie between.", "The hybrid's gaps of these glasses can miss those of real films by about 2 eV either way. Silica's is 9.9 eV against a measured 8.9 (Afanas'ev and Stesmans, 2000).", "The quick quench leaves defects in some films, such as molecules of water, or silicon with under four anions."], "this_stack": {"electron_barrier_ev": 1.488, "hole_barrier_ev": 3.618, "r2scan_gap_at_one_k_point_ev": 1.413}, "mean_of_all_stacks": {"electron_barrier_ev": 1.384, "hole_barrier_ev": 3.723, "percent_with_a_gap": 100.0}, "partly_crystallised": false, "strongest_bragg_peak_of_the_cations": 0.208, "closest_pair_across_without_hydrogen": {"atoms": "Te–O", "angstrom": 3.09}, "hydrogens_on_no_anion": 0, "quench_ps": 14.7, "structure_from_learned_potential": {"lattice_angstrom": [[12.271, 0.0, 0.0], [-6.135, 10.627, 0.0], [0.0, 0.0, 26.898]], "sites_fractional": [["Mo", 0.1664, 0.6547, 0.0698], ["Te", 0.834, 0.3185, 0.007], ["Te", 0.8333, 0.3205, 0.1392], ["Mo", 0.3337, 0.9906, 0.07], ["Te", 0.9991, 0.6541, 0.0042], ["Te", 0.002, 0.6559, 0.1378], ["Mo", 0.1678, 0.1547, 0.0706], ["Te", 0.8339, 0.8218, 0.0047], ["Te", 0.8345, 0.8221, 0.138], ["Mo", 0.3342, 0.4886, 0.0714], ["Te", 0.0008, 0.1553, 0.0046], ["Te", 0.002, 0.1531, 0.1381], ["Mo", 0.5015, 0.8222, 0.0704], ["Te", 0.1664, 0.4859, 0.0048], ["Te", 0.1673, 0.49, 0.1376], ["Mo", 0.501, 0.3216, 0.0712], ["Te", 0.1661, 0.9875, 0.0035], ["Te", 0.1677, 0.9891, 0.1377], ["Mo", 0.6674, 0.6554, 0.0714], ["Te", 0.3344, 0.3222, 0.0044], ["Te", 0.3341, 0.3211, 0.1377], ["Mo", 0.834, 0.9887, 0.0714], ["Te", 0.5004, 0.6544, 0.0043], ["Te", 0.5011, 0.6562, 0.138], ["Mo", 0.6655, 0.1534, 0.0726], ["Te", 0.3334, 0.8212, 0.0029], ["Te", 0.3345, 0.8256, 0.1346], ["Mo", 0.8345, 0.488, 0.0721], ["Te", 0.5021, 0.1558, 0.0044], ["Te", 0.4983, 0.1548, 0.1386], ["Mo", 0.001, 0.822, 0.0712], ["Te", 0.6684, 0.4886, 0.005], ["Te", 0.6672, 0.4882, 0.1381], ["Mo", 0.0012, 0.3205, 0.0726], ["Te", 0.6677, 0.9893, 0.0045], ["Te", 0.6669, 0.9871, 0.1386], ["O", 0.1327, 0.5233, 0.3076], ["O", 0.5224, 0.7268, 0.4683], ["O", 0.7116, 0.1586, 0.305], ["Al", 0.953, 0.5572, 0.4346], ["O", 0.1618, 0.637, 0.6691], ["O", 0.385, 0.5276, 0.6403], ["O", 0.4311, 0.0354, 0.784], ["O", 0.6341, 0.7186, 0.3179], ["O", 0.5452, 0.8838, 0.3032], ["O", 0.2177, 0.3778, 0.242], ["N", 0.8198, 0.009, 0.3419], ["O", 0.2943, 0.765, 0.3354], ["Al", 0.9762, 0.997, 0.804], ["Al", 0.7061, 0.297, 0.3249], ["Al", 0.2366, 0.5195, 0.2617], ["O", 0.046, 0.4924, 0.416], ["O", 0.3055, 0.3211, 0.7888], ["O", 0.3641, 0.5739, 0.3047], ["O", 0.0408, 0.7702, 0.5812], ["Al", 0.5505, 0.8124, 0.523], ["O", 0.8319, 0.4192, 0.9012], ["O", 0.9328, 0.4572, 0.5819], ["O", 0.431, 0.7894, 0.6484], ["O", 0.3088, 0.5931, 0.7263], ["Al", 0.5761, 0.3232, 0.6659], ["Al", 0.0183, 0.3658, 0.7235], ["Al", 0.8622, 0.158, 0.3092], ["Al", 0.2773, 0.7538, 0.6309], ["Al", 0.0783, 0.5082, 0.6197], ["O", 0.4143, 0.222, 0.5362], ["O", 0.4809, 0.4512, 0.2648], ["Al", 0.5071, 0.5739, 0.3131], ["O", 0.959, 0.3656, 0.8514], ["O", 0.1764, 0.0676, 0.471], ["Al", 0.3468, 0.1583, 0.4771], ["O", 0.4629, 0.6793, 0.5609], ["O", 0.0568, 0.0488, 0.2877], ["Al", 0.3841, 0.0996, 0.28], ["O", 0.7069, 0.3476, 0.63], ["Al", 0.6843, 0.4446, 0.5803], ["Al", 0.1414, 0.2846, 0.3733], ["O", 0.1012, 0.7286, 0.757], ["Al", 0.3102, 0.4671, 0.6991], ["N", 0.2414, 0.842, 0.8533], ["O", 0.99, 0.1223, 0.5425], ["Al", 0.6588, 0.3518, 0.7783], ["O", 0.0637, 0.5081, 0.7565], ["O", 0.9583, 0.3933, 0.6673], ["Al", 0.7882, 0.0276, 0.4102], ["O", 0.3067, 0.6844, 0.2386], ["O", 0.372, 0.8529, 0.4269], ["O", 0.4128, 0.8243, 0.5201], ["O", 0.6469, 0.0335, 0.7468], ["O", 0.6687, 0.269, 0.8257], ["O", 0.0941, 0.3666, 0.6006], ["Al", 0.2742, 0.6033, 0.3515], ["O", 0.2134, 0.8578, 0.5071], ["Al", 0.9499, 0.9793, 0.3387], ["Al", 0.061, 0.1044, 0.4463], ["Al", 0.6818, 0.0499, 0.5842], ["Al", 0.7399, 0.8312, 0.7479], ["Al", 0.2011, 0.6556, 0.7372], ["Al", 0.1475, 0.9108, 0.6131], ["N", 0.1498, 0.333, 0.7084], ["O", 0.7889, 0.1602, 0.4288], ["N", 0.4572, 0.0892, 0.4735], ["Al", 0.991, 0.0059, 0.6902], ["O", 0.5794, 0.7982, 0.7285], ["O", 0.9221, 0.1687, 0.2496], ["O", 0.2605, 0.277, 0.6199], ["O", 0.0674, 0.0709, 0.7449], ["Al", 0.3987, 0.5706, 0.4475], ["O", 0.5065, 0.0169, 0.6812], ["Al", 0.703, 0.0088, 0.8052], ["O", 0.4014, 0.6554, 0.3931], ["Al", 0.4981, 0.147, 0.4082], ["O", 0.8616, 0.3621, 0.3532], ["O", 0.9657, 0.823, 0.4934], ["O", 0.9821, 0.6218, 0.8348], ["Al", 0.1101, 0.7109, 0.5393], ["Al", 0.445, 0.0423, 0.6276], ["Al", 0.1325, 0.277, 0.644], ["O", 0.2728, 0.0228, 0.331], ["O", 0.9092, 0.6119, 0.3847], ["O", 0.406, 0.2247, 0.4163], ["O", 0.3032, 0.1808, 0.2617], ["O", 0.5412, 0.9109, 0.8345], ["O", 0.9178, 0.8307, 0.3467], ["Al", 0.9945, 0.5165, 0.8753], ["Al", 0.5775, 0.9214, 0.6912], ["O", 0.8276, 0.9012, 0.6899], ["O", 0.0506, 0.1714, 0.8215], ["O", 0.5926, 0.2559, 0.7243], ["Al", 0.5434, 0.0961, 0.74], ["Al", 0.3146, 0.3302, 0.2711], ["Al", 0.8544, 0.9745, 0.522], ["O", 0.7329, 0.4522, 0.3045], ["O", 0.9986, 0.5979, 0.4983], ["O", 0.89, 0.0065, 0.4559], ["O", 0.6226, 0.6935, 0.6371], ["O", 0.0764, 0.0898, 0.3797], ["Al", 0.9437, 0.2257, 0.8201], ["Al", 0.0949, 0.7986, 0.818], ["Al", 0.4752, 0.6835, 0.6258], ["O", 0.4726, 0.6005, 0.8011], ["Al", 0.0312, 0.0339, 0.5932], ["Al", 0.8373, 0.3321, 0.6233], ["O", 0.0498, 0.9361, 0.6508], ["O", 0.6926, 0.3394, 0.5344], ["Al", 0.2038, 0.118, 0.3244], ["O", 0.6444, 0.2643, 0.3876], ["O", 0.8262, 0.4116, 0.456], ["O", 0.1269, 0.602, 0.9104], ["N", 0.1449, 0.8507, 0.4062], ["O", 0.992, 0.3586, 0.5049], ["Al", 0.2942, 0.8952, 0.3717], ["Al", 0.5686, 0.4001, 0.3007], ["O", 0.1068, 0.2654, 0.4412], ["O", 0.8277, 0.2004, 0.5874], ["Al", 0.3704, 0.918, 0.4852], ["Al", 0.9953, 0.7701, 0.3764], ["Al", 0.1153, 0.4192, 0.4549], ["Al", 0.8967, 0.7533, 0.552], ["Al", 0.0281, 0.4224, 0.3541], ["O", 0.4307, 0.1775, 0.6395], ["O", 0.3999, 0.4354, 0.4413], ["Al", 0.3816, 0.8962, 0.8142], ["O", 0.7685, 0.7103, 0.752], ["N", 0.4259, 0.9841, 0.2608], ["N", 0.8091, 0.9493, 0.7957], ["O", 0.7883, 0.1383, 0.8488], ["Al", 0.1568, 0.2329, 0.7661], ["Al", 0.7886, 0.2936, 0.4134], ["O", 0.6508, 0.4898, 0.686], ["N", 0.8664, 0.8838, 0.5762], ["Al", 0.3837, 0.8241, 0.279], ["N", 0.1969, 0.6487, 0.5755], ["O", 0.0296, 0.8948, 0.8202], ["Al", 0.5486, 0.187, 0.5313], ["O", 0.9146, 0.2455, 0.7597], ["Al", 0.5351, 0.5192, 0.6559], ["Al", 0.9825, 0.2628, 0.5561], ["O", 0.4689, 0.0288, 0.3642], ["Al", 0.4822, 0.8045, 0.4191], ["O", 0.675, 0.9455, 0.6335], ["O", 0.004, 0.2671, 0.3423], ["N", 0.2756, 0.2891, 0.3406], ["O", 0.2636, 0.5432, 0.4847], ["Al", 0.4497, 0.4547, 0.782], ["Al", 0.1159, 0.8938, 0.4674], ["O", 0.6341, 0.8986, 0.3987], ["O", 0.195, 0.4498, 0.3859], ["O", 0.8089, 0.4892, 0.7577], ["O", 0.5372, 0.4087, 0.6099], ["Al", 0.3148, 0.6529, 0.5349], ["Al", 0.5527, 0.0329, 0.3072], ["O", 0.5342, 0.4663, 0.3533], ["Al", 0.4388, 0.6932, 0.7645], ["O", 0.7815, 0.5978, 0.562], ["O", 0.1871, 0.0521, 0.579], ["O", 0.5927, 0.449, 0.7865], ["Al", 0.3377, 0.2089, 0.5951], ["O", 0.6962, 0.9527, 0.5323], ["O", 0.2855, 0.9036, 0.6252], ["O", 0.3447, 0.7691, 0.7727], ["Al", 0.7552, 0.8502, 0.6316], ["Al", 0.7891, 0.2821, 0.8597], ["Al", 0.6612, 0.8635, 0.3341], ["Al", 0.9699, 0.5759, 0.7717], ["N", 0.5499, 0.0736, 0.5752], ["Al", 0.7121, 0.5588, 0.7437], ["O", 0.4477, 0.4651, 0.7146], ["O", 0.0084, 0.1182, 0.6426], ["Al", 0.8836, 0.4299, 0.5181], ["Al", 0.4043, 0.3565, 0.3895], ["O", 0.5386, 0.2433, 0.2975], ["H", 0.2816, 0.7056, 0.2073], ["H", 0.0357, 0.0932, 0.263], ["H", 0.7904, 0.5189, 0.3275], ["H", 0.0019, 0.2432, 0.243], ["H", 0.1773, 0.6866, 0.8953], ["H", 0.2533, 0.9073, 0.8793], ["H", 0.7749, 0.4497, 0.908], ["H", 0.5394, 0.8567, 0.8608]]}, "structure_after_r2scan": {"lattice_angstrom": [[12.271, 0.0, 0.0], [-6.135, 10.627, 0.0], [0.0, 0.0, 26.898]], "sites_fractional": [["Mo", 0.1563, 0.6326, 0.0695], ["Te", 0.8381, 0.3095, 0.0132], ["Te", 0.8378, 0.3125, 0.1342], ["Mo", 0.339, 0.9978, 0.0708], ["Te", 0.0029, 0.6472, 0.0017], ["Te", 0.0071, 0.6476, 0.1408], ["Mo", 0.158, 0.1318, 0.0713], ["Te", 0.8384, 0.815, 0.011], ["Te", 0.8394, 0.8141, 0.1333], ["Mo", 0.3401, 0.4956, 0.0719], ["Te", 0.0056, 0.1475, 0.0023], ["Te", 0.0082, 0.1456, 0.1419], ["Mo", 0.5224, 0.8136, 0.0713], ["Te", 0.1716, 0.4775, 0.0022], ["Te", 0.1722, 0.4838, 0.1399], ["Mo", 0.5211, 0.314, 0.0715], ["Te", 0.1714, 0.98, 0.0012], ["Te", 0.1725, 0.9807, 0.1412], ["Mo", 0.6576, 0.6322, 0.0722], ["Te", 0.3394, 0.3139, 0.0102], ["Te", 0.3396, 0.3138, 0.1325], ["Mo", 0.8393, 0.9966, 0.0726], ["Te", 0.506, 0.6463, 0.0019], ["Te", 0.5061, 0.6472, 0.1417], ["Mo", 0.6546, 0.1295, 0.0733], ["Te", 0.3402, 0.8149, 0.0086], ["Te", 0.3391, 0.8157, 0.1285], ["Mo", 0.8389, 0.4946, 0.0722], ["Te", 0.5075, 0.148, 0.0018], ["Te", 0.5036, 0.1479, 0.142], ["Mo", 0.0205, 0.8142, 0.0716], ["Te", 0.6733, 0.4813, 0.0025], ["Te", 0.6726, 0.4798, 0.1417], ["Mo", 0.0209, 0.3118, 0.0733], ["Te", 0.6732, 0.9815, 0.0024], ["Te", 0.6714, 0.9787, 0.1426], ["O", 0.1312, 0.5237, 0.3074], ["O", 0.5211, 0.7277, 0.4682], ["O", 0.7048, 0.1567, 0.3066], ["Al", 0.9514, 0.5593, 0.4343], ["O", 0.1601, 0.6391, 0.6695], ["O", 0.3832, 0.5285, 0.6405], ["O", 0.4295, 0.038, 0.7833], ["O", 0.6333, 0.7196, 0.3171], ["O", 0.5402, 0.8818, 0.3035], ["O", 0.217, 0.379, 0.2419], ["N", 0.8179, 0.0102, 0.3407], ["O", 0.2907, 0.7651, 0.3352], ["Al", 0.9751, 0.9986, 0.8042], ["Al", 0.7017, 0.2966, 0.3246], ["Al", 0.2337, 0.5208, 0.2602], ["O", 0.0421, 0.4918, 0.4153], ["O", 0.304, 0.3221, 0.7886], ["O", 0.3623, 0.576, 0.3038], ["O", 0.0393, 0.7718, 0.5811], ["Al", 0.5493, 0.8131, 0.5229], ["O", 0.8384, 0.42, 0.9041], ["O", 0.9319, 0.4588, 0.5817], ["O", 0.429, 0.7903, 0.6488], ["O", 0.3073, 0.5947, 0.7267], ["Al", 0.5759, 0.3251, 0.6664], ["Al", 0.017, 0.3674, 0.7235], ["Al", 0.8583, 0.1624, 0.3092], ["Al", 0.2757, 0.7554, 0.6312], ["Al", 0.0772, 0.51, 0.6198], ["O", 0.413, 0.224, 0.5363], ["O", 0.4789, 0.4521, 0.2644], ["Al", 0.5049, 0.5752, 0.3118], ["O", 0.96, 0.3671, 0.8507], ["O", 0.1756, 0.0692, 0.4704], ["Al", 0.3459, 0.1605, 0.4771], ["O", 0.4613, 0.6805, 0.5612], ["O", 0.0611, 0.0684, 0.2887], ["Al", 0.3814, 0.0997, 0.2799], ["O", 0.7062, 0.3502, 0.63], ["Al", 0.6833, 0.4465, 0.5803], ["Al", 0.1412, 0.2872, 0.3729], ["O", 0.0997, 0.7299, 0.7579], ["Al", 0.3096, 0.4693, 0.6996], ["N", 0.2416, 0.8462, 0.8536], ["O", 0.989, 0.1239, 0.5424], ["Al", 0.6593, 0.3535, 0.7794], ["O", 0.0627, 0.5093, 0.7568], ["O", 0.9576, 0.3949, 0.6672], ["Al", 0.7869, 0.0285, 0.4094], ["O", 0.3024, 0.6859, 0.2379], ["O", 0.37, 0.8532, 0.4271], ["O", 0.4116, 0.8252, 0.52], ["O", 0.646, 0.0353, 0.7469], ["O", 0.6712, 0.2749, 0.8278], ["O", 0.0929, 0.3679, 0.6005], ["Al", 0.2727, 0.6046, 0.3507], ["O", 0.2111, 0.8576, 0.5072], ["Al", 0.9496, 0.983, 0.3364], ["Al", 0.0604, 0.1058, 0.4454], ["Al", 0.6807, 0.0519, 0.5839], ["Al", 0.7384, 0.8332, 0.7479], ["Al", 0.1997, 0.6579, 0.7377], ["Al", 0.1464, 0.9122, 0.6131], ["N", 0.149, 0.3343, 0.7085], ["O", 0.7875, 0.1612, 0.4281], ["N", 0.4549, 0.09, 0.4736], ["Al", 0.9892, 0.0069, 0.6903], ["O", 0.5779, 0.8002, 0.7287], ["O", 0.9059, 0.1916, 0.2481], ["O", 0.2582, 0.2774, 0.6196], ["O", 0.0665, 0.0718, 0.7449], ["Al", 0.3971, 0.5724, 0.447], ["O", 0.5057, 0.0188, 0.681], ["Al", 0.7019, 0.011, 0.8056], ["O", 0.4, 0.6575, 0.3927], ["Al", 0.4969, 0.1486, 0.4083], ["O", 0.8588, 0.3616, 0.3523], ["O", 0.9641, 0.8259, 0.4936], ["O", 0.9822, 0.6226, 0.8361], ["Al", 0.1079, 0.7115, 0.5395], ["Al", 0.444, 0.0441, 0.6273], ["Al", 0.131, 0.2782, 0.6438], ["O", 0.2705, 0.0235, 0.3317], ["O", 0.9077, 0.6158, 0.3849], ["O", 0.4055, 0.2271, 0.4164], ["O", 0.3005, 0.1805, 0.2623], ["O", 0.5401, 0.9152, 0.8345], ["O", 0.9266, 0.8364, 0.3408], ["Al", 0.9987, 0.5176, 0.8759], ["Al", 0.576, 0.9228, 0.6911], ["O", 0.8258, 0.9023, 0.6898], ["O", 0.0496, 0.1726, 0.8213], ["O", 0.5938, 0.2583, 0.7248], ["Al", 0.5426, 0.0977, 0.7397], ["Al", 0.3126, 0.3307, 0.2703], ["Al", 0.8538, 0.9763, 0.5216], ["O", 0.7301, 0.452, 0.3037], ["O", 0.997, 0.5994, 0.4981], ["O", 0.889, 0.0078, 0.4553], ["O", 0.621, 0.695, 0.6374], ["O", 0.0748, 0.0906, 0.3788], ["Al", 0.9427, 0.2271, 0.8201], ["Al", 0.0942, 0.8002, 0.8192], ["Al", 0.4732, 0.6844, 0.626], ["O", 0.47, 0.6013, 0.8013], ["Al", 0.0307, 0.0358, 0.5932], ["Al", 0.8361, 0.3338, 0.6232], ["O", 0.0488, 0.9373, 0.6511], ["O", 0.6913, 0.3412, 0.5344], ["Al", 0.2051, 0.1215, 0.3257], ["O", 0.6428, 0.2664, 0.3879], ["O", 0.8249, 0.4132, 0.4558], ["O", 0.1363, 0.601, 0.9079], ["N", 0.143, 0.8511, 0.4065], ["O", 0.9911, 0.3602, 0.5044], ["Al", 0.2923, 0.8953, 0.3719], ["Al", 0.5666, 0.4015, 0.3], ["O", 0.1069, 0.2667, 0.4409], ["O", 0.8267, 0.2025, 0.5867], ["Al", 0.3685, 0.9186, 0.4853], ["Al", 0.9954, 0.7732, 0.3749], ["Al", 0.1143, 0.4204, 0.4539], ["Al", 0.8953, 0.7554, 0.552], ["Al", 0.0253, 0.4227, 0.3532], ["O", 0.4306, 0.1798, 0.6396], ["O", 0.3998, 0.4378, 0.4412], ["Al", 0.3797, 0.8996, 0.814], ["O", 0.7648, 0.7111, 0.7521], ["N", 0.4215, 0.9836, 0.2617], ["N", 0.8075, 0.9503, 0.7962], ["O", 0.7876, 0.1406, 0.8488], ["Al", 0.1554, 0.2339, 0.7659], ["Al", 0.7877, 0.2956, 0.4128], ["O", 0.6507, 0.4921, 0.686], ["N", 0.8653, 0.8863, 0.5761], ["Al", 0.3793, 0.8237, 0.2782], ["N", 0.1952, 0.6496, 0.5757], ["O", 0.0279, 0.8961, 0.8211], ["Al", 0.5473, 0.1884, 0.5312], ["O", 0.9141, 0.2454, 0.7593], ["Al", 0.5344, 0.5206, 0.6559], ["Al", 0.9817, 0.2647, 0.5558], ["O", 0.4663, 0.0291, 0.3649], ["Al", 0.481, 0.8059, 0.4189], ["O", 0.6737, 0.9474, 0.6333], ["O", 0.0019, 0.2672, 0.3434], ["N", 0.2768, 0.2926, 0.341], ["O", 0.2616, 0.545, 0.4842], ["Al", 0.4487, 0.456, 0.7821], ["Al", 0.1141, 0.8948, 0.4676], ["O", 0.6329, 0.8992, 0.3983], ["O", 0.1947, 0.4521, 0.386], ["O", 0.8083, 0.4916, 0.7584], ["O", 0.536, 0.4106, 0.6099], ["Al", 0.3133, 0.6537, 0.5348], ["Al", 0.5478, 0.0309, 0.3076], ["O", 0.5338, 0.4689, 0.3527], ["Al", 0.4372, 0.6954, 0.765], ["O", 0.7809, 0.5997, 0.562], ["O", 0.1862, 0.0532, 0.579], ["O", 0.5912, 0.4494, 0.7864], ["Al", 0.3374, 0.211, 0.5952], ["O", 0.6953, 0.9542, 0.5318], ["O", 0.2844, 0.9053, 0.6253], ["O", 0.3436, 0.7715, 0.7729], ["Al", 0.7537, 0.8516, 0.6314], ["Al", 0.7908, 0.2849, 0.8617], ["Al", 0.6586, 0.8639, 0.3333], ["Al", 0.9694, 0.5772, 0.7729], ["N", 0.5484, 0.0751, 0.5749], ["Al", 0.7109, 0.56, 0.7439], ["O", 0.4474, 0.4673, 0.7148], ["O", 0.007, 0.1194, 0.6426], ["Al", 0.8827, 0.4313, 0.5178], ["Al", 0.4053, 0.3597, 0.3895], ["O", 0.5352, 0.2444, 0.298], ["H", 0.2901, 0.7101, 0.2044], ["H", 0.0569, 0.06, 0.253], ["H", 0.7894, 0.5207, 0.3252], ["H", 0.996, 0.2364, 0.2439], ["H", 0.1844, 0.6872, 0.8944], ["H", 0.2531, 0.9116, 0.8796], ["H", 0.7831, 0.4519, 0.9125], ["H", 0.5384, 0.8695, 0.864]]}, "definitions": "The barrier for holes is the channel's valence edge less the insulator's, and that for electrons is the insulator's conduction edge less the channel's. By our own rule, the glass's valence edge passes over one filled level for every 20 anions, which in oxides usually puts it 0.2 to 0.7 eV under the highest, and with nitrogen can put it further. Its conduction edge passes over up to as many empty levels that are spread over fewer than ten atoms.", "run_times": ["r²SCAN and HSE06 on the channel in our DFT code, 2 runs (3 to 12 atoms): 17 to 235 s each on 16 vCPUs (AMD EPYC, Intel Xeon).", "melt, quench and vibrations of the glass with PET-MAD, 6 runs (124 atoms): 1,336 to 3,092 s each on 4 vCPUs (AMD EPYC, Intel Xeon).", "r²SCAN relaxation of the glass in our DFT code, 6 runs (124 atoms): 96 to 401 s each on 16 vCPUs (AMD EPYC, Intel Xeon).", "levels of the glass in our DFT code, once with HSE06 and twice with dielectric-dependent PBE0, 6 runs (124 atoms): 102 to 258 s each on 16 vCPUs (AMD EPYC, Intel Xeon).", "melt and quench of the film with PET-MAD, 16 runs (184 atoms): 1,417 to 3,741 s each on 4 vCPUs (AMD EPYC, Intel Xeon).", "relaxation of the sheet on the film with PET-MAD and D3, 16 runs (220 atoms): 373 to 1,086 s each on 4 vCPUs (AMD EPYC, Intel Xeon).", "r²SCAN+rVV10 relaxation of the stack in our DFT code, 16 runs (220 atoms): 95 to 338 s each on 16 vCPUs (AMD EPYC, Intel Xeon)."]}